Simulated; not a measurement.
{"material": "AlN with Ga on 12.5% of the cation sites and Gd on 12.5% of the cation sites, stress-free", "wanted": "its permittivity, stiffness and piezoelectric constants", "series": ["AlN with 6 X on cation sites and 6 Gd on cation sites, in a cell of 48 formula units, stress-free: the element X changes", "AlN with 6 Ga on cation sites and 6 X on cation sites, in a cell of 48 formula units, stress-free: the element X changes", "AlN with n Ga on cation sites and n Gd on cation sites, in a cell of 48 formula units, stress-free: the number n changes"], "method": "Plane-wave PAW DFT in our DFT code, at 0 K, in a neutral periodic cell of 48 formula units, Al36Ga6Gd6N48, with a smooth cutoff centred at 570 eV (510 in HSE06). Structures were searched with the learned potential PET-MAD, and relaxed on the forces of r²SCAN+rVV10. The cations are in one fixed quasi-random arrangement. The cell's a and c are relaxed, and it keeps its hexagonal shape. The 4f shell of Gd is held in the core. Values in r²SCAN, PBEsol, LDA and HSE06 are each relaxed again in that functional, on its own lattice. Gaps are between the last filled and the first empty level on four k-points that include Γ, after a search for lower electronic states. Optical permittivities and Born charges are by perturbation theory, on k-points that our DFT code refines. The ions' harmonic response, the stiffness and the Berry phases are by finite differences on the k-point (¼, ¼, ¼), and in HSE06 on those four points.", "definitions": "Permittivities are relative and at fixed strain, stiffnesses are at fixed field, and piezoelectric constants are the proper ones. All are those of one domain, with no part from moving walls, hopping defects or a change of phase. Axis 3 is c, from a cation to the anion that it bonds along c, and the tensors are averaged about it. d33f = e33/C33 and e31f = e31 − e33·C13/C33 are a clamped film's, kt² = e33²/(e33² + ε₀·ε33·C33), and the sound speed is the longitudinal one at open circuit. The effective polar frequency is that at which one vibration with all the Born charges' strength would give the ions' part of the permittivity. The shifts are means along axis 3, for a field or a strain along it, and linearity is tested only there. Coordinations are Hoppe's effective ones.", "known_errors": ["Mean errors of r²SCAN+rVV10 against measurements at room temperature, with marks that were set beforehand: undoped wurtzites' stiffness, 5% on 15 values (mark 10%); undoped wurtzites' piezoelectric constants, 17% on 6 values (mark 20%); undoped wurtzites' static permittivity, 8% on 5 values (mark 15%); AlScN's stiffness, 5% on 14 values (mark 10%) and 8% on 6 changes with doping (mark 50%); AlScN's piezoelectric constants e, 10% on 11 values (mark 20%) and 22% on 2 changes with doping (mark 50%); AlScN's piezoelectric constants d, 13% on 7 values (mark 30%); d33 in wurtzite alloys other than AlScN, 57% on 4 values (mark 30%), which misses; their gain in d33, 37% on 6 changes with doping (mark 50%); AlN alloys' coupling, 36% on 7 values (mark 30%) and 65% on 2 changes with doping (mark 50%), which misses; AlN alloys' sound speed, 6% on 5 values (mark 7%) and 20% on 3 changes with doping (mark 50%); AlN alloys' static permittivity, 19% on 8 values (mark 20%); wurtzites' optical permittivity, 12% on 11 values (mark 10%) and 37% on 5 changes with doping (mark 50%), which misses.", "For AlN and its alloys alone, the sizes were off by these amounts: static permittivity −35 to +15% (9 values); constants e −13 to +24% (14 values); constants d −22 to +28% (9 values); coupling −4 to +94% (7 values); stiffness −16 to +14% (19 values); optical permittivity −6 to −3% (3 values).", "Most alloys' measured values are films' or resonators', and laboratories differ by up to about half, so that error may not all be the method's. Strained films, GaN's piezoelectric constants and hosts other than AlN, GaN and ZnO weren't checked against measurements.", "Against denser k-meshes, in three alloys, the semilocal permittivities, stiffnesses and e33 moved by 0.2% at most, and the shears' e by under 2%.", "In 8 polar cells VASP, along our DFT code's patterns of shifts, differed on average by 12.6% in the ions' part of ε33, 1.2% in e33 and 0.3% in C33.", "In 12 nitride alloys, the standard deviation between two or three quasi-random arrangements was 0 to 8% in e33, 1 to 12% in d33f and 0 to 5% in ε33."], "phases": {"wurtzite": {"static_permittivity_33": {"r²SCAN+rVV10": 10.93, "r²SCAN": 10.97, "PBEsol": 11.62, "LDA": 11.33, "HSE06": 10.86}, "static_permittivity_11": {"r²SCAN+rVV10": 9.28, "r²SCAN": 9.31, "PBEsol": 9.82, "LDA": 9.61, "HSE06": 9.14}, "optical_permittivity_33": {"r²SCAN+rVV10": 4.98, "r²SCAN": 4.96, "PBEsol": 5.44, "LDA": 5.34, "HSE06": 4.81}, "optical_permittivity_11": {"r²SCAN+rVV10": 4.86, "r²SCAN": 4.84, "PBEsol": 5.29, "LDA": 5.21, "HSE06": 4.69}, "e33_C_per_m2": {"r²SCAN+rVV10": 1.51, "r²SCAN": 1.46, "PBEsol": 1.58, "LDA": 1.64, "HSE06": 1.53}, "e31_C_per_m2": {"r²SCAN+rVV10": -0.61, "r²SCAN": -0.59, "PBEsol": -0.63, "LDA": -0.66, "HSE06": -0.61}, "e15_C_per_m2": {"r²SCAN+rVV10": -0.4, "r²SCAN": -0.38, "PBEsol": -0.41, "LDA": -0.44, "HSE06": -0.39}, "d33_pm_per_V": {"r²SCAN+rVV10": 7.2, "r²SCAN": 6.9, "PBEsol": 8.3, "LDA": 8.3, "HSE06": 7.3}, "d31_pm_per_V": {"r²SCAN+rVV10": -3.2, "r²SCAN": -3.0, "PBEsol": -3.7, "LDA": -3.7, "HSE06": -3.2}, "d15_pm_per_V": {"r²SCAN+rVV10": -4.4, "r²SCAN": -4.1, "PBEsol": -4.8, "LDA": -5.0, "HSE06": -4.2}, "d33f_pm_per_V": {"r²SCAN+rVV10": 4.83, "r²SCAN": 4.67, "PBEsol": 5.44, "LDA": 5.39, "HSE06": 4.93}, "e31f_C_per_m2": {"r²SCAN+rVV10": -1.17, "r²SCAN": -1.11, "PBEsol": -1.25, "LDA": -1.32, "HSE06": -1.18}, "thickness_coupling_kt2_percent": {"r²SCAN+rVV10": 7.0, "r²SCAN": 6.5, "PBEsol": 7.7, "LDA": 8.1, "HSE06": 7.3}, "C33_GPa": {"r²SCAN+rVV10": 313, "r²SCAN": 312, "PBEsol": 290, "LDA": 304, "HSE06": 310}, "C11_GPa": {"r²SCAN+rVV10": 322, "r²SCAN": 321, "PBEsol": 302, "LDA": 316, "HSE06": 322}, "C12_GPa": {"r²SCAN+rVV10": 135, "r²SCAN": 131, "PBEsol": 130, "LDA": 137, "HSE06": 133}, "C13_GPa": {"r²SCAN+rVV10": 116, "r²SCAN": 113, "PBEsol": 114, "LDA": 121, "HSE06": 116}, "C44_GPa": {"r²SCAN+rVV10": 92, "r²SCAN": 93, "PBEsol": 85, "LDA": 88, "HSE06": 94}, "sound_speed_along_c_km_per_s": {"r²SCAN+rVV10": 8.58, "r²SCAN": 8.56, "PBEsol": 8.3, "LDA": 8.41, "HSE06": 8.55}, "gap_eV": {"r²SCAN+rVV10": 3.53, "r²SCAN": 3.54, "PBEsol": 2.93, "LDA": 3.13, "HSE06": 4.29}, "lattice_constants_A": {"r²SCAN+rVV10": [3.203, 5.109], "r²SCAN": [3.208, 5.119], "PBEsol": [3.209, 5.113], "LDA": [3.183, 5.072], "HSE06": [3.207, 5.106]}, "what_explains_them_in_r²SCAN+rVV10": {"c_over_a": 1.595, "mean_u": 0.3827, "least_and_most_buckling_of_a_column_A": [0.43, 0.68], "volume_per_cation_site_A3": 22.7, "density_g_per_cm3": 4.58, "by_element": {"Al": {"coordination": 4.0, "bond_A": 1.904, "bader_charge_e": 2.49, "born_charge_11_33_e": [2.59, 2.72], "shift_against_N_pm_per_MV_per_cm": 0.24, "shift_against_N_pm_per_percent_of_strain": 0.81}, "Gd": {"coordination": 4.0, "bond_A": 2.215, "bader_charge_e": 1.85, "born_charge_11_33_e": [3.19, 3.29], "shift_against_N_pm_per_MV_per_cm": 0.36, "shift_against_N_pm_per_percent_of_strain": 2.49}, "Ga": {"coordination": 4.0, "bond_A": 1.968, "bader_charge_e": 1.63, "born_charge_11_33_e": [2.61, 2.82], "shift_against_N_pm_per_MV_per_cm": 0.28, "shift_against_N_pm_per_percent_of_strain": 0.89}, "N": {"coordination": 3.7, "bond_A": 1.922, "bader_charge_e": -2.3, "born_charge_11_33_e": [-2.67, -2.8]}}, "largest_shear_stress_that_the_held_shape_leaves_GPa": 0.5, "effective_polar_frequency_11_33_per_cm": [593, 537], "ions'_part_of_the_permittivity_33": {"linear": 5.95, "between fields of ±1 MV/cm": 5.94}, "with_the_ions_clamped": {"e33_C_per_m2": -0.58, "C33_GPa": 418}, "ions'_part_of_e33_C_per_m2": {"linear": 2.09, "between strains of ±0.5%": 2.09}}}}, "changes": {"from": "AlN, stress-free", "the wurtzite phase's static permittivity along c": {"r²SCAN+rVV10": 1.78, "r²SCAN": 1.8, "PBEsol": 1.83, "LDA": 1.8, "HSE06": 1.71, "methods_agree_on_the_sign": "yes"}, "the wurtzite phase's e33, in C/m²": {"r²SCAN+rVV10": 0.0, "r²SCAN": 0.0, "PBEsol": -0.01, "LDA": 0.0, "HSE06": 0.0, "methods_agree_on_the_sign": "too close to tell"}, "the wurtzite phase's d33 with its plane clamped, in pm/V": {"r²SCAN+rVV10": 0.91, "r²SCAN": 0.86, "PBEsol": 0.96, "LDA": 0.96, "HSE06": 0.91, "methods_agree_on_the_sign": "yes"}, "the wurtzite phase's thickness coupling kt², in %": {"r²SCAN+rVV10": 0.2, "r²SCAN": 0.1, "PBEsol": 0.1, "LDA": 0.2, "HSE06": 0.2, "methods_agree_on_the_sign": "too close to tell"}, "the wurtzite phase's C33, in GPa": {"r²SCAN+rVV10": -71, "r²SCAN": -72, "PBEsol": -64, "LDA": -67, "HSE06": -71, "methods_agree_on_the_sign": "yes"}}, "r²SCAN+rVV10_structure_of_the_wurtzite_phase": {"cell_A": [[9.61, 0.0, 0.0], [0.0, 11.096, 0.0], [0.0, 0.0, 10.218]], "fractional_positions": {"Al": "0.9988 0.0087 0.9977; 0.1596 0.2486 0.9995; 0.9986 0.1600 0.2486; 0.1652 0.4082 0.2400; 0.9942 0.0019 0.5007; 0.1546 0.2470 0.4966; 0.9991 0.1673 0.7494; 0.1609 0.4135 0.7571; 0.9988 0.4983 0.9927; 0.0061 0.6747 0.2569; 0.1644 0.9277 0.2591; 0.9941 0.4972 0.5057; 0.1626 0.7595 0.5069; 0.9918 0.6632 0.7435; 0.1631 0.9258 0.7454; 0.3284 0.1683 0.2586; 0.5041 0.4008 0.2541; 0.5081 0.2444 0.4954; 0.3350 0.4919 0.9963; 0.5028 0.7579 0.9911; 0.4991 0.9284 0.2503; 0.5010 0.7591 0.5149; 0.5011 0.9219 0.7499; 0.8379 0.2414 0.9933; 0.6727 0.1550 0.2600; 0.6716 0.9961 0.4997; 0.8340 0.2488 0.5071; 0.6744 0.1602 0.7421; 0.8351 0.4144 0.7517; 0.6643 0.5044 0.9894; 0.8329 0.7493 0.9917; 0.8429 0.9187 0.2467; 0.6714 0.4997 0.5146; 0.8329 0.7512 0.5080; 0.6686 0.6706 0.7516; 0.8353 0.9178 0.7490", "Gd": "0.1488 0.7550 0.9942; 0.5092 0.2460 0.0026; 0.3354 0.6633 0.2426; 0.3283 0.4941 0.5000; 0.8412 0.4119 0.2445; 0.6696 0.6738 0.2475", "Ga": "0.3290 0.0052 0.0010; 0.3335 0.0026 0.5006; 0.3285 0.1676 0.7444; 0.5029 0.4161 0.7499; 0.3336 0.6685 0.7575; 0.6747 0.9938 0.0000", "N": "0.0033 0.0021 0.1876; 0.1599 0.2436 0.1883; 0.9930 0.1636 0.4380; 0.1345 0.4042 0.4243; 0.9959 0.0039 0.6871; 0.1591 0.2536 0.6845; 0.0007 0.1694 0.9358; 0.1631 0.4132 0.9420; 0.0295 0.5205 0.1759; 0.1537 0.7698 0.2129; 0.9975 0.6654 0.4477; 0.1590 0.9236 0.4466; 0.0016 0.4976 0.6917; 0.1579 0.7554 0.7007; 0.9697 0.6494 0.9220; 0.1605 0.9420 0.9275; 0.3302 0.0068 0.1985; 0.5048 0.2345 0.2227; 0.3284 0.1746 0.4454; 0.5273 0.4070 0.4387; 0.3340 0.9975 0.6904; 0.5064 0.2456 0.6879; 0.3133 0.1676 0.9338; 0.5023 0.4321 0.9331; 0.3382 0.4627 0.1852; 0.4994 0.7806 0.1708; 0.3334 0.6911 0.4625; 0.5059 0.9193 0.4395; 0.3252 0.4972 0.7136; 0.5029 0.7557 0.7013; 0.3478 0.6590 0.9538; 0.4988 0.9221 0.9346; 0.6718 0.9961 0.1954; 0.8318 0.2230 0.1798; 0.6751 0.1603 0.4473; 0.8305 0.4161 0.4650; 0.6691 0.9957 0.6864; 0.8356 0.2497 0.6922; 0.6932 0.1514 0.9233; 0.8316 0.4103 0.9457; 0.6443 0.4881 0.1712; 0.8606 0.7611 0.1763; 0.6637 0.6676 0.4695; 0.8350 0.9125 0.4376; 0.6727 0.5037 0.7001; 0.8330 0.7538 0.6918; 0.6664 0.6725 0.9423; 0.8442 0.9126 0.9363"}}, "run_times": ["one phase's search with PET-MAD, and its r²SCAN+rVV10 relaxations in our DFT code, 2 runs (96 atoms): 189 to 233 s each on 8 vCPUs (Intel Xeon).", "r²SCAN+rVV10 relaxations and responses to fields and strains, for 1 phase, in our DFT code (96 atoms): 1,529 s on 16 vCPUs (AMD EPYC).", "the phases relaxed again in r²SCAN, in our DFT code, with steps from PET-MAD (96 atoms): 46 s on 8 vCPUs (AMD EPYC).", "r²SCAN relaxations and responses to fields and strains, for 1 phase, in our DFT code (96 atoms): 768 s on 16 vCPUs (Intel Xeon).", "the phases relaxed again in PBEsol, in our DFT code, with steps from PET-MAD (96 atoms): 42 s on 8 vCPUs (Intel Xeon).", "PBEsol relaxations and responses to fields and strains, for 1 phase, in our DFT code (96 atoms): 449 s on 16 vCPUs (AMD EPYC).", "the phases relaxed again in LDA, in our DFT code, with steps from PET-MAD (96 atoms): 40 s on 8 vCPUs (AMD EPYC).", "LDA relaxations and responses to fields and strains, for 1 phase, in our DFT code (96 atoms): 484 s on 16 vCPUs (Intel Xeon).", "HSE06 relaxations and responses to fields and strains, for 1 phase, in our DFT code (96 atoms): 4,490 s on 16 vCPUs (AMD EPYC)."]}